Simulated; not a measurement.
{"formula": "Hf7ZrO16", "space_group": "P1", "property": "surface energy and band edges", "of": {"face": "(0 1 0)", "terminations": ["2 O, with O at 0.36 Å, Hf at 0.79 Å and Hf at 0.89 Å beneath it as cut", "O, with O at 0.27 Å, O at 0.39 Å, O at 0.51 Å, HfO at 1.05 Å, Hf at 1.15 Å and Zr at 1.25 Å beneath it as cut"]}, "method": {"name": "r²SCAN on a slab", "program": "dft"}, "notes": ["The cut breaks 13.2 Hf–O (2.03 to 2.24 Å) and 2.2 Zr–O (2.13 Å) bonds per nm², for the two new faces together.", "The slab's two sides differ, so its energy and stress are their means, and any pair of numbers is in the order of the terminations.", "The slab is bare and stoichiometric. A learned potential (PET-OMat) chose its cut.", "The values leave out spin–orbit coupling.", "The remaining notes are on the crystal's structure and ground state.", "The gap in r²SCAN is typically 20 to 30% too narrow, by our tests."], "caution": "Some of these results are doubtful; see the notes after them.", "values": {"mean_surface_energy_J_per_m2": null, "ionisation_energy_eV": null, "electron_affinity_eV": null}, "structure": {"cell": {"a": 7.137, "b": 7.146, "c": 7.276, "alpha": 119.25, "beta": 119.16, "gamma": 90.33}, "sites": [["Hf", "1a", 0, 0, 0], ["Hf", "1a", 0.0167, 0.0165, 0.4999], ["Hf", "1a", 0.0326, 0.5323, 0.5653], ["Hf", "1a", 0.0493, 0.5493, 0.065], ["Hf", "1a", 0.4997, 0.4991, 0.0001], ["Hf", "1a", 0.5324, 0.0313, 0.5646], ["Hf", "1a", 0.5497, 0.0486, 0.0646], ["Zr", "1a", 0.5174, 0.5161, 0.5013], ["O", "1a", 0.0004, 0.8604, 0.6645], ["O", "1a", 0.1216, 0.3709, 0.7642], ["O", "1a", 0.1782, 0.928, 0.3012], ["O", "1a", 0.1861, 0.5481, 0.398], ["O", "1a", 0.3207, 0.1787, 0.1639], ["O", "1a", 0.3693, 0.7268, 0.8975], ["O", "1a", 0.389, 0.1384, 0.8005], ["O", "1a", 0.4096, 0.6602, 0.2634], ["O", "1a", 0.5011, 0.359, 0.6654], ["O", "1a", 0.6224, 0.8726, 0.7653], ["O", "1a", 0.6784, 0.4272, 0.2992], ["O", "1a", 0.6877, 0.0481, 0.3991], ["O", "1a", 0.8202, 0.6811, 0.1643], ["O", "1a", 0.8688, 0.2279, 0.8988], ["O", "1a", 0.8918, 0.6402, 0.802], ["O", "1a", 0.9104, 0.1598, 0.2646]], "relaxed_in": "r²SCAN", "starting_structure": "an ordered model of a disordered alloy, made by putting other elements into a structure from the Materials Project or the Crystallography Open Database and relaxing it with the learned potential PET-OMat", "slab": {"atoms": 72, "thickness_A": 17.7, "surface_cell": {"a": 7.14, "b": 7.28, "gamma": 60.8}}}, "ground_state": {"method": "r²SCAN", "program": "dft", "energy_above_hull_meV_per_atom": 20, "magnetic_order": "none"}, "notes_on_the_results": {"notes": ["As cut, the slab has an electric field inside, from a polar cut or from charge that passes between its sides, and it wasn't relaxed. Another termination of this face needn't have one. Such a field tilts a slab's levels, and makes its energy depend on its thickness. So its figures are unreliable, and none is given as a value."], "on_the_method": {"known_error": "None applies, since it gives no value."}}, "run_times": {"this_property": ["The learned potential PET-OMat, first guess at the structure, which DFT may not use (24 atoms): 11 s on 4 vCPUs (Intel Xeon).", "The learned potential PET-OMat, screening and relaxations of candidate slabs, 6 runs (at most 128 atoms): from 76 s (1 face) to 4.9 min (13 faces) on 16 vCPUs, summing to 19 min.", "r²SCAN single point, 49 runs: from 21 s (96 atoms, 2 k-points, cell with vacuum) to 22 min (144 atoms, 40 k-points, cell with vacuum) on 16 vCPUs (AMD EPYC), summing to 3.9 h.", "r²SCAN single point, 8 runs: from 21 s to 46 s (both of those: 24 atoms, 45 k-points) on 4 vCPUs (AMD EPYC), summing to 4.4 min.", "r²SCAN relaxation in a fixed cell, 8 runs (cell with vacuum): from 30 s (48 atoms, 9 k-points, 5 steps) to 6.1 min (144 atoms, 6 k-points, 8 steps) on 16 vCPUs (AMD EPYC), summing to 16 min.", "r²SCAN single point with band energies, 4 runs (cell with vacuum): from 83 s (72 atoms, 9 k-points, bands at 20 k-points) to 6.4 min (144 atoms, 6 k-points, bands at 17 k-points) on 16 vCPUs (AMD EPYC), summing to 14 min.", "r²SCAN single point with band energies (24 atoms, 3×3×3 k-mesh, bands at 1 k-point): 26 s on 4 vCPUs (AMD EPYC).", "HSE06 single point with band energies (24 atoms, 3×3×3 k-mesh, bands at 3 k-points): 58 s on 16 vCPUs (AMD EPYC).", "HSE06 single point, 3 runs (cell with vacuum): from 12 min (48 atoms, 4 k-points) to 97 min (96 atoms, 2 k-points) on 16 vCPUs (AMD EPYC), summing to 2.0 h.", "HSE06 single point, unfinished (72 atoms, 4 k-points, cell with vacuum): 5.0 h on 16 vCPUs (AMD EPYC).", "Together these used 190 vCPU-hours.", "These runs were for 15 cuts of its faces together."]}}